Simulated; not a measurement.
{"formula": "YGaIrO6", "space_group": "P-31c", "property": "lattice thermal conductivity", "of": {"temperature_K": 300}, "method": {"name": "the phonons' Boltzmann equation with three-phonon, four-phonon and isotope scattering but none by spins, and wave-like tunnelling between branches, on forces from r²SCAN", "program": "The DFT code, phono3py 4.13 and FourPhonon 1.3, with our own scripts for the force constants", "known_error": "In our test of r²SCAN near 300 K on 44 crystals that are bonded in three dimensions, it lay typically 13% above single crystals' measured values and 50% above polycrystals', and one in ten was off by a factor of 2. None of those was a metal or a magnet, or held hydrogen."}, "notes": ["The crystal is taken as perfectly ordered, and any mixing of its elements on one kind of site, as in a solid solution, would usually lower the conductivity, and greatly if their masses differ widely.", "The conductivity is a mean over directions, for the perfect lattice as it is at 0 K, whether or not that survives to this temperature.", "The force constants were fitted to the forces in 40 randomly displaced supercells, with Born charges found by perturbation theory with PBEsol+U, on the crystal as relaxed in that, with a U of 2.5 eV on Ir.", "The strongest bonds set the cubic forces' share, which says little of a loosely held atom.", "The carriers' medians are weighted by the heat that each mode carries, and that of the free path needn't be the product of the other two. These medians follow whichever modes still carry the heat, so more scattering can raise them.", "Branches are counted from the lowest at each wavevector.", "The phonons' mesh has 405 wavevectors, and a listed mode's share of the heat is that of all its equivalent wavevectors together. The modes nearest Γ also stand for the longer waves that the mesh misses, so their shares, and those of the lowest frequencies, depend on the mesh.", "Tunnelling between branches is in the conductivity, and is left out of the shares of the heat and of the medians.", "The heat capacity and the diffusivity too are the vibrations' alone.", "Wavevectors q are in the reciprocal axes of the conventional cell.", "The values leave out spin–orbit coupling.", "The remaining notes are on the crystal's structure and ground state.", "The magnetic orders were compared without spin–orbit coupling, which is strong on Ir, and can change which is lowest.", "r²SCAN can choose the wrong magnetic order, or give one to a crystal that really has none."], "caution": "The crystal's structure or ground state is in some doubt; see the notes after the results.", "values": {"conductivity_W_per_m_K": 7.1, "conductivity_by_axis_W_per_m_K": {"a": 7.7, "b": 7.7, "c": 6.1}, "isotopically_pure_conductivity_W_per_m_K": 7.2, "conductivity_in_100_nm_grains_W_per_m_K": 4.6, "conductivity_by_axis_within_one_100_nm_grain_W_per_m_K": {"a": 4.9, "b": 4.9, "c": 3.9}, "frequency_below_which_heat_is_carried_in_100_nm_grains_cm-1": {"50%": 75, "90%": 171}, "percent_of_heat_by_the_lowest_three_branches_in_100_nm_grains": 58, "lattice_thermal_diffusivity_mm2_per_s": 2.8, "isochoric_heat_capacity_MJ_per_m3_K": 2.59, "heat_carriers": {"median_free_path_nm": 41, "median_speed_km_per_s": 2.8, "median_lifetime_ps": 13, "percent_of_heat_capacity_that_carries_half_the_heat": 0.96}, "frequency_below_which_heat_is_carried_cm-1": {"50%": 65, "90%": 130}, "percent_of_heat_by_frequency_cm-1": {"0 to 40": 22, "40 to 60": 22, "60 to 80": 24, "80 to 100": 14, "100 to 120": 7, "120 to 140": 3, "140 to 160": 2, "160 to 180": 1, "180 to 200": 1, "over 200": 5}, "percent_of_heat_by_branch": {"1": 24, "2": 20, "3": 25, "4": 7, "5": 9, "6": 4, "7 to 54": 12}, "modes_that_carry_the_most_heat": [{"branch": 3, "at": "q = (1/9, 0, 0)", "equivalent_wavevectors": 6, "frequency_cm-1": 54, "speed_km_per_s": 6.2, "lifetime_ps": 28, "percent_of_heat": 8.5}, {"branch": 1, "at": "q = (1/9, 0, 1/5)", "equivalent_wavevectors": 12, "frequency_cm-1": 31, "speed_km_per_s": 2.9, "lifetime_ps": 65, "percent_of_heat": 6.7}, {"branch": 3, "at": "q = (1/9, 0, 1/5)", "equivalent_wavevectors": 12, "frequency_cm-1": 65, "speed_km_per_s": 5.7, "lifetime_ps": 15, "percent_of_heat": 6.2}, {"branch": 3, "at": "q = (0, 0, 1/5)", "equivalent_wavevectors": 2, "frequency_cm-1": 36, "speed_km_per_s": 5.0, "lifetime_ps": 76, "percent_of_heat": 4.3}, {"branch": 2, "at": "q = (1/9, 0, 1/5)", "equivalent_wavevectors": 12, "frequency_cm-1": 34, "speed_km_per_s": 3.4, "lifetime_ps": 27, "percent_of_heat": 4.1}, {"branch": 1, "at": "q = (1/9, 0, 0)", "equivalent_wavevectors": 6, "frequency_cm-1": 23, "speed_km_per_s": 2.6, "lifetime_ps": 55, "percent_of_heat": 2.9}, {"branch": 2, "at": "q = (1/9, 0, 0)", "equivalent_wavevectors": 6, "frequency_cm-1": 31, "speed_km_per_s": 3.7, "lifetime_ps": 26, "percent_of_heat": 2.8}, {"branch": 1, "at": "q = (1/9, 0, 2/5)", "equivalent_wavevectors": 12, "frequency_cm-1": 44, "speed_km_per_s": 2.5, "lifetime_ps": 26, "percent_of_heat": 1.7}], "heat_capacity_weighted_anharmonic_linewidth_percent_of_frequency": 1.8, "cubic_forces_at_classical_thermal_displacements_percent_of_harmonic": 15, "four_phonon_percent_of_heat_carrying_phonons_scattering": 3, "tunnelling_percent_of_conductivity": 4}, "structure": {"cell": {"a": 5.103, "c": 9.691}, "sites": [["Y", "2b", 0, 0, 0], ["Ga", "2c", "1/3", "2/3", 0.25], ["Ir", "2d", "2/3", "1/3", 0.25], ["O", "12i", 0.0074, 0.364, 0.6407]], "relaxed_in": "r²SCAN", "starting_structure": "a calculated one from the Alexandria database"}, "ground_state": {"method": "r²SCAN", "program": "dft", "energy_above_hull_meV_per_atom": 34, "magnetic_order": "antiferromagnetic", "kind_of_order_is_decided_in_this_method": false}, "notes_on_the_results": {"notes": ["The forces are those of the antiferromagnetic state that was calculated, at 0 K. Its spins then have less symmetry than the crystal, so the fit averages the force constants over their domains, and misses the harmonic forces by 1.2%. Heat that the spins carry is left out, and so is their scattering of phonons. That scattering would lower the lattice's part, above all where the spins are disordered. In our test at 300 K, MnF₂, MnO and MnTe, and NiO and Fe₂O₃ with a U, came out at 0.7 to 1.4 times their measured conductivities, but Cr₂O₃ at 3.4 times.", "The conductivity would be 3% higher without four-phonon scattering, and 1% higher in the relaxation-time approximation.", "Our own correction for the longest sound waves, which phono3py's mesh samples poorly, gives 15% of the conductivity.", "The grains' walls are taken to scatter every phonon. The conductivity in grains includes 0.30 W/(m K) of tunnelling, which was calculated again with the walls' scattering added to the modes' widths. The values by axis within one grain include tunnelling.", "Tunnelling isn't calculated again for the mean values without four-phonon scattering and with one isotope of each element, but is held at 0.31 W/(m K).", "By the fitted force constants, the lowest optical mode at Γ is 89 cm⁻¹, moving the atoms mostly perpendicular to c, with 55% of its kinetic energy on Ir, 24% on O and 21% on Ga; and the lowest mode of the waves that double the cell, at M, is 51 cm⁻¹, with 44% of its kinetic energy on Y, 33% on Ir, 12% on Ga and 11% on O. A mode can be low because its atoms are heavy, so these shares needn't show which atom is held most loosely.", "A separate calculation of its harmonic spectrum, by frozen waves, found no imaginary mode at its own wavevectors.", "The remaining notes are on the crystal's structure and ground state.", "The magnetic order is undecided, since the states that were compared may fill their orbitals differently.", "Without a U, the gap in r²SCAN of a compound with moments on an open d shell can be several times too narrow."]}, "run_times": {"this_property": ["Drawing of randomly displaced supercells: 3 s on 4 vCPUs (AMD EPYC).", "r²SCAN single point, 44 runs (spin-polarised): from 38 s (144 atoms, 4 k-points) to 4.1 min (180 atoms, 9 k-points) on 16 vCPUs, summing to 56 min.", "PBEsol+U single point, 6 runs (36 atoms, 24 k-points, spin-polarised): 29 to 56 s each on 4 vCPUs (AMD EPYC), summing to 4.5 min.", "PBEsol+U single point, 2 runs (36 atoms, spin-polarised): 21 s (90 k-points) and 26 s (96 k-points) on 16 vCPUs (AMD EPYC).", "PBEsol+U search for the lowest filling of the orbitals (36 atoms, 6 k-points, spin-polarised, light settings): 11 s on 4 vCPUs (AMD EPYC).", "PBEsol+U relaxation (36 atoms, 54 k-points, spin-polarised, 5 steps): 38 s on 16 vCPUs (AMD EPYC).", "PBEsol+U single point with band energies, 2 runs (36 atoms, 90 k-points, spin-polarised): 40 s (bands at 36 k-points) and 74 s (bands at 122 k-points) on 16 vCPUs (AMD EPYC).", "PBEsol+U DFPT permittivity and Born charges with their ground state (36 atoms, 90 k-points, further k-points of its own for the field's response, spin-polarised): 7.1 min on 16 vCPUs (AMD EPYC).", "phono3py and FourPhonon, phonon Boltzmann transport with three-phonon scattering and randomly sampled four-phonon processes, after a fit of force constants to given forces (18 atoms, 405 three-phonon q-points): 3.7 min on 16 vCPUs (Intel Xeon).", "Together these used 19 vCPU-hours."]}}